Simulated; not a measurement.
{"material": "an amorphous solid of 38.3% CaO, 18.5% Al₂O₃, 36.8% SiO₂, 6.5% MgO by moles", "nominal_atomic_percent": {"Al": 12.65, "Ca": 13.09, "Mg": 2.21, "O": 59.46, "Si": 12.59}, "how_its_cells_were_made": "The learned potential PET-MAD-S 1.6 cooled 6 melts of about 100 atoms (starting temperature 3700 to 4200 K) at 82 to 93 K/ps, with its pressure corrected to DFT's, to 45% of their starting temperature, and then to 300 K in a few ps. VASP, in r²SCAN+rVV10 without spin, then relaxed each glass's atoms and volume at 0 K. Springs kept the hot anions from pairing. So fast a quench leaves more disorder than a real glass has, and the composition may really crystallise or unmix.", "cell": "Number 4 of 6. One cell's values scatter about the glass's.", "atoms_in_the_cell": {"Al": 12, "Ca": 13, "Mg": 3, "O": 58, "Si": 12}, "structure": {"method": "A learned potential's quench, last relaxed in r²SCAN+rVV10 by our DFT code.", "cubic_cell_side_angstrom": 10.931, "positions_angstrom": {"Al": [[1.06, 2.51, 3.63], [5.29, 1.23, 1.24], [7.31, 0.35, 9.93], [3.58, 9.26, 2.63], [2.18, 6.56, 3.59], [4.8, 5.55, 4.57], [0.58, 2.05, 8.23], [5.77, 4.2, 0.17], [2.36, 8.86, 5.47], [8.24, 9.23, 5.48], [7.46, 8.43, 0.03], [0.17, 8.27, 9.24]], "Ca": [[7.35, 2.46, 3.32], [4.54, 9.43, 9.88], [0.09, 6.76, 6.72], [3.98, 2.13, 9.13], [4.29, 7.04, 1.06], [2.89, 3.66, 6.19], [2.14, 5.12, 9.51], [9.17, 5.74, 10.15], [3.29, 4.2, 1.93], [9.7, 5.42, 3.8], [5.38, 10.84, 4.7], [1.53, 10.75, 0.29], [5.68, 6.23, 8.97]], "Mg": [[10.65, 10.1, 6.86], [8.42, 1.45, 6.32], [10.55, 7.82, 1.14]], "O": [[2.81, 8.25, 3.87], [0.87, 2.73, 5.33], [0.55, 6.85, 4.21], [10.34, 4.84, 5.95], [0.29, 6.52, 9.0], [5.33, 5.69, 2.84], [5.91, 0.78, 2.77], [10.83, 1.64, 9.82], [0.65, 9.24, 5.29], [3.12, 10.1, 6.45], [6.15, 3.54, 9.5], [6.63, 1.66, 5.45], [3.47, 1.23, 1.22], [6.96, 5.37, 0.72], [7.79, 6.94, 8.64], [7.3, 9.53, 1.38], [10.42, 5.77, 1.29], [7.19, 9.49, 4.12], [4.91, 6.77, 5.82], [5.45, 4.02, 5.13], [3.58, 5.37, 7.65], [3.36, 10.77, 3.52], [7.76, 4.66, 3.14], [9.39, 7.92, 5.08], [5.87, 7.78, 10.64], [2.43, 6.28, 1.93], [8.45, 1.19, 0.02], [9.0, 7.72, 10.92], [5.67, 0.57, 10.54], [1.27, 9.12, 8.08], [7.18, 3.54, 7.14], [10.53, 8.86, 2.74], [4.28, 5.05, 10.74], [9.19, 2.68, 4.82], [3.07, 5.26, 4.38], [1.18, 1.08, 2.55], [9.71, 8.73, 8.1], [7.43, 1.34, 8.43], [7.54, 9.57, 9.46], [8.75, 3.39, 9.46], [10.07, 2.46, 7.25], [9.89, 3.28, 0.81], [0.53, 8.93, 10.76], [2.36, 7.33, 6.34], [2.9, 2.51, 3.57], [4.66, 2.42, 7.06], [5.2, 8.63, 2.79], [7.44, 7.24, 2.63], [3.28, 9.26, 0.94], [7.3, 8.88, 6.9], [3.0, 0.03, 9.1], [1.04, 0.56, 7.41], [9.11, 10.66, 5.92], [5.54, 2.97, 1.32], [1.96, 3.09, 8.34], [0.41, 3.94, 2.89], [4.25, 7.81, 8.24], [1.49, 4.0, 0.45]], "Si": [[6.81, 8.79, 2.71], [2.82, 1.12, 2.71], [0.18, 4.31, 1.3], [10.32, 3.24, 5.83], [6.9, 5.72, 2.33], [7.39, 2.95, 8.65], [8.07, 8.47, 8.24], [9.53, 2.3, 10.51], [3.78, 6.86, 7.0], [2.22, 10.41, 7.79], [10.72, 8.33, 4.2], [5.92, 2.92, 6.2]]}}, "density": {"method": "The volume that VASP's r²SCAN+rVV10 gave after the learned potential's quench.", "known_error": "It was 4% from the measured density (root mean square) in 45 oxide glasses and dense films.", "g_per_cm3": 2.78}, "thermal_conductivity": {"method": "Calculated by the harmonic theory of Allen and Feldman, in r²SCAN+rVV10 without spin, by our plane-wave PAW DFT code. That relaxed the cell's atoms again at its volume, to 0.003 eV/Å, and found its force constants by perturbation theory, at 500 eV and Γ. They were interpolated to 4×4×4 wavevectors, with the long-ranged forces of the Born charges. A mode's diffusivity sums its couplings to the others by the heat flux, and we gave that sum's delta function a Gaussian's standard deviation of 1.3 meV, which is four spacings of the lower half of the modes. The modes have Bose–Einstein statistics, and the structure is frozen at every temperature. Anharmonicity, the long free paths of sound waves, any electrons' heat and a film's interfaces are left out.", "known_error": "It usually reads low, and it failed its check on films. For about 55 bulk oxide glasses at room temperature, it gave a median 0.8 of the measured value, and 0.65 to 1.1 for eight in ten. About a quarter of those were measured as diffusivities, which we multiplied by our own heat capacities. For 19 oxide and nitride films the median was 0.8 too, but that range was 0.5 to 1.6, and it predicted the changes between one laboratory's films no better than assuming none. In–Zn and In–Ga–Zn oxides read 0.45 to 0.75, and no oxide of Hf or Zr could be checked. Other temperatures are nearly unchecked, and the cold values can be much lower still, as Si₃N₄'s was at 100 K.", "at_300_k_w_per_m_k": 0.871, "along_x_y_and_z_at_300_k_w_per_m_k": [0.846, 0.857, 0.91], "by_temperature_w_per_m_k": {"100 K": 0.437, "150 K": 0.613, "200 K": 0.731, "250 K": 0.813, "300 K": 0.871, "400 K": 0.947, "500 K": 0.991, "600 K": 1.02}}, "dielectric_response": {"method": "Perturbation theory in r²SCAN+rVV10 by our DFT code, on a shifted 2×2×2 mesh, with the ions' part from the harmonic modes at Γ. One soft mode can dominate that part in a cell.", "known_error": "These weren't themselves checked against measurements. In 356 oxide cells both constants were a median 2% above those of a method in VASP, whose static constant erred by about 25% against measured oxides. That one was 1.6 to 1.8 times too high for five of nine films with much La or Zr, and only 0.4 to 0.6 of the four highest measured constants, those of Nb₂O₅, SrTa₂O₆, LaLuO₃ and a bismuth borate.", "electronic_dielectric_constant": 2.65, "static_dielectric_constant": 10.1, "mean_born_charges_e": {"Al": 2.57, "Ca": 2.33, "Mg": 1.97, "O": -1.77, "Si": 2.99}}, "run_times": ["r²SCAN+rVV10 relaxation, perturbation theory with a field and Allen–Feldman sums in our DFT code (98 atoms): 492 s on 16 vCPUs (AMD EPYC)."]}